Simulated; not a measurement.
{"formula": "SrHfO3", "space_group": "Pnma", "property": "point defect", "of": {"defect": "Nb on Hf's site"}, "method": {"name": "DD-RSH-CAM supercell at one k-point, with the atoms relaxed from where r²SCAN left them after a search in PBEsol, and corrected for its size, with r²SCAN's changes of energy in a larger supercell of 200 atoms", "program": "VASP 6.6.1, with our DFT code for the band gap and the permittivities, and pydefect 0.10.1 for the correction", "known_error": "Seventeen donors' levels were 0.19 eV from measured ones on average, but the six deeper than 0.1 eV were 0.4 off and the worst 1.7; those tests had no larger supercell and no relaxation in the hybrid."}, "notes": ["Charges from +1 to −3 were calculated, in a supercell of 80 atoms whose images lie 11.5 Å apart. There, at one mean-value k-point, away from Γ, VASP relaxed 28 defect structures with PBEsol, and then, with r²SCAN, the best at each charge that the defect held. A relaxation stops, often at its first step in the second functional, once it is predicted to gain under 4 meV more in the first or 8 meV in the second, and that gain is counted. One that runs out of steps may have up to 50 meV left. The size correction (after Kumagai and Oba) uses a static permittivity of 27 to 31 by axis.", "Where Nb has a partly filled d or f shell, its levels are less sure, since its starting structures and spins come from semilocal functionals, and a hybrid too can misplace such a shell.", "Each charge's spin was chosen at a k-point that splits degenerate levels, and in PBEsol unless another came close there, so a higher one may be the true one. Only the nearest neighbours are listed, so longer bonds may be left out.", "The remaining notes are on the crystal's structure and ground state.", "The gap in r²SCAN is typically 20 to 30% too narrow, by our tests.", "With spin–orbit coupling a gap in r²SCAN is usually too narrow, so it needn't be nearer the real one than the gap without."], "values": {"host_band_gap_eV": 7.21, "stable_charges": [1, 0, -1, -2], "transition_levels": [{"charges": "+1/0", "above_valence_band_eV": 4.83, "below_conduction_band_eV": 2.38}, {"charges": "0/-1", "above_valence_band_eV": 5.45, "below_conduction_band_eV": 1.75}, {"charges": "-1/-2", "above_valence_band_eV": 6.19, "below_conduction_band_eV": 1.02}], "capture_of_a_carrier": {"charge_before": 0, "captures": "hole", "zero_phonon_line_eV": 4.83, "relaxation_energy_eV": 1.12, "mean_phonon_energy_meV": 86, "huang_rhys_factor": 13.1, "classical_barrier_to_nonradiative_capture_eV": 3.06, "emission_peak_if_radiative_eV": 3.71, "emission_width_at_300_K_eV": 0.76}}, "structure": {"cell": {"a": 5.798, "b": 8.164, "c": 5.768}, "sites": [["Sr", "4c", 0.0264, 0.25, 0.4943], ["Hf", "4a", 0, 0, 0], ["O", "4c", 0.4849, 0.25, 0.5694], ["O", "8d", 0.2176, 0.5365, 0.7175]], "relaxed_in": "r²SCAN", "starting_structure": "a calculated one from the Materials Project"}, "ground_state": {"method": "r²SCAN", "program": "our DFT code", "energy_above_hull_meV_per_atom": 0, "magnetic_order": "none"}, "notes_on_the_results": {"notes": ["VASP then relaxed the perfect cell and six of the defect's structures in DD-RSH-CAM, on the same lattice. The perfect cell's atoms moved by up to 0.02 Å, which gained 0.02 eV, and the defect's structures were given the same moves beforehand. The valence-band top is the perfect cell's highest level, moved by r²SCAN's step from its k-point to the true top. The gap of 7.21 eV is DD-RSH-CAM's by our DFT code on r²SCAN's structure, less the 0.01 eV by which relaxing narrowed it at the cell's k-point. These values leave out spin–orbit coupling, which narrows the ground state's gap by 0.11 eV. DD-RSH-CAM's share of exact exchange falls from 100% at short range to 24% at long range, which is the inverse of the crystal's electronic permittivity, and is half way between at 0.3 Å. Where a band edge is made of d levels whose shell isn't full, DD-RSH-CAM's gap can be far too wide: by 1 to 3 eV in the monoxides from MnO to NiO (Liu et al., 2020, J. Phys.: Condens. Matter 32, 015502). In our tests it is 0.7 eV too wide in TiO₂, whose shell is empty, and in LiCoO₂, whose cobalt has no moment, it is 6.5 eV where HSE06 gives 4.2.", "With r²SCAN, VASP also relaxed the states that are stable or nearly so in a larger supercell, of 200 atoms whose images lie 15.3 Å apart, and corrected them likewise. That changed their energies by 0.00 eV at +1, 0.00 eV at 0, −0.01 eV at −1 and −0.02 eV at −2. DD-RSH-CAM wasn't run in that cell, and its energies at those charges are given the same changes.", "As the Fermi level rises through the gap, the defect's charge goes from +1 to 0, then −1, then −2. (+1/0) lies 4.83 eV above the valence-band top and 2.38 eV below the conduction-band bottom. (0/−1) lies 5.45 eV above the valence-band top and 1.75 eV below the conduction-band bottom. (−1/−2) lies 6.19 eV above the valence-band top and 1.02 eV below the conduction-band bottom.", "Counting from the valence-band top, the study from r²SCAN's energies, in HSE06's gap of 5.9 eV, has (+1/0) at 4.33 eV; (0/−1) at 4.77 eV; (−1/−2) at 5.31 eV. That puts (+1/0) 1.52 eV, (0/−1) 1.09 eV and (−1/−2) 0.54 eV below HSE06's conduction-band bottom.", "At a charge of +1, it has 6 O at 2.01 Å, where Hf had 6 O at 2.08 Å. At a charge of 0, with one unpaired electron and 87% of the atoms' spin on one Nb, it has 6 O at 2.03 to 2.09 Å, where Hf had 6 O at 2.08 Å. At a charge of −1, with two unpaired electrons and 91% of the atoms' spin on one Nb, it has 6 O at 2.13 to 2.17 Å, where Hf had 6 O at 2.08 Å. At a charge of −2, with three unpaired electrons and 89% of the atoms' spin on one Nb, it has 6 O at 2.20 Å, where Hf had 6 O at 2.08 Å.", "The defect's own relaxation in DD-RSH-CAM gained 0.04 eV at +1, 0.02 eV at 0, 0.02 eV at −1, 0.09 eV at −2 and 0.20 eV at −3.", "At a charge of 0 the defect can capture a hole from the valence-band top, which frees 4.83 eV. The atoms then move, by 1.6 amu^½ Å in mass-weighted distance, and give 1.12 eV to phonons, so the emission peaks at 3.71 eV. Of that relaxation, 0.42 eV is the correction for the cell's size, mostly for the ions' polarisation beyond it. The motion and its forces are only those within the cell. By the forces that set off that motion, the phonons' mean energy is 86 meV, and so the Huang–Rhys factor is 13. That makes the band 0.73 eV wide at half its height in the cold, and 0.76 eV at 300 K. The two states' parabolas cross 3.1 eV up, which is the classical barrier to capture without light. Any error in DD-RSH-CAM's gap passes into these energies. Stiff modes rule the phonons' mean energy, so the Huang–Rhys factor is a lower bound. This isn't the light of a transition within Nb's own d or f shells, which wasn't calculated. This hybrid's light wasn't checked against measurement.", "These further numbers aren't settled. Another state at a charge of −3 isn't counted, since some of the charge is in a band. If it is counted, then by DD-RSH-CAM's own states, at +1, 0, −1, −2 and −3, (−2/−3) lies 0.08 eV below the conduction-band bottom. The energy of so spread an electron depends on the cell. At its one k-point, the perfect crystal's lowest empty level lies 0.21 eV above the conduction-band bottom, and the electron gains up to 0.42 eV by exchange with itself."]}, "run_times": {"this_property": ["Our DFT code, r²SCAN DFPT permittivity and Born charges with their ground state (20 atoms, 36 k-points, further k-points of its own for the field's response): 71 s on 4 vCPUs (AMD EPYC).", "Our DFT code, RPA@r²SCAN dielectric matrix at one q-point with its ground state (20 atoms, 2 k-points, 1,139 empty bands, 150 eV screening cutoff): 16 s on 16 vCPUs (AMD EPYC).", "Our DFT code, DD-RSH-CAM single point (20 atoms, 24 k-points): 60 s on 16 vCPUs (AMD EPYC).", "Our DFT code, DD-RSH-CAM's screened stand-in single point with band energies (20 atoms, 24 k-points, bands at 5 k-points): 2.7 min on 16 vCPUs (Intel Xeon).", "Our DFT code, r²SCAN single point (20 atoms, 36 k-points): 7 s on 4 vCPUs (AMD EPYC 9R45).", "Our DFT code, HSE06 single point with band energies (20 atoms, 24 k-points, bands at 5 k-points): 2.0 min on 16 vCPUs (AMD EPYC).", "Our DFT code, r²SCAN single point with band energies (20 atoms, 64 k-points, bands at 4 k-points): 17 s on 4 vCPUs (AMD EPYC).", "Our DFT code, r²SCAN DFPT Γ-point phonons, permittivity and Born charges with their ground state (20 atoms, 36 k-points, further k-points of its own for the field's response): 66 s on 16 vCPUs (AMD EPYC).", "pydefect, finite-size charge corrections, 41 runs: 1 to 3 s each on 4 vCPUs, summing to 92 s.", "Its runs, timed or not, include those on the perfect crystal, and the semilocal search for the defect's structures."]}}